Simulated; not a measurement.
{"formula": "SrNiOS", "space_group": "P4/nmm", "property": "band gap", "method": {"name": "HSE06, without phonons or spin–orbit coupling", "program": "dft", "known_error": "In our tests on 44 magnetic insulators of 3d metals, HSE06 missed the measured gap, mostly an edge of absorption, by 0.7 eV on average, and was usually too wide."}, "notes": ["Whether the gap is direct is judged in the zone of the magnetic cell, which is twice as large as the crystal's primitive cell and folds its bands.", "Excitations within a partly filled d shell can absorb light far below this gap.", "The remaining notes are on the crystal's structure and ground state.", "r²SCAN can choose the wrong magnetic order, or give one to a crystal that really has none."], "structure": {"origin_choice": 2, "cell": {"a": 4.04, "c": 8.425}, "sites": [["Sr", "2c", 0.25, 0.25, 0.2977], ["Ni", "2c", 0.25, 0.25, 0.9361], ["O", "2a", 0.75, 0.25, 0], ["S", "2c", 0.25, 0.25, 0.6596]], "relaxed_in": "r²SCAN", "starting_structure": "a calculated one from the Open Quantum Materials Database"}, "values": {"band_gap_eV": 2.72, "gap_type": "indirect, but nearly direct", "least_direct_gap_eV": 2.74}, "ground_state": {"method": "r²SCAN", "program": "dft", "energy_above_hull_meV_per_atom": 210, "band_gap_eV": 0.72, "magnetic_order": "antiferromagnetic"}, "run_times": {"this_property": ["HSE06 single point with band energies (16 atoms, 24 k-points, bands at 4 k-points, spin-polarised): 38 s on 16 vCPUs (AMD EPYC)."]}}